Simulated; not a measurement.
{"formula": "Hg3Te2Cl2", "space_group": "I2_13", "property": "vacancy", "of": {"defect": "Cl vacancy", "charge": 0}, "method": {"name": "r²SCAN+rVV10 supercell, relaxed in a fixed cell", "program": "dft", "known_error": "In 25 pure metals the vacancy's energy was 0.3 eV from the measured one on average and up to 1.1 eV off, and five vacancies other than O's in compounds with a gap were 0.2 to 1.1 eV too low; no alloy or metallic compound was checked, and of magnetic compounds only two oxides, whose O vacancies were 0.3 and 0.9 eV too high."}, "notes": ["It is in a supercell of 70 atoms that repeats every 13.2 Å.", "In the compound the chemical potential of Cl is at most its element's, and wherever it is lower, the vacancy costs less by as much.", "This functional tends to spread electrons that may really be localised, with a distortion and a deep level, and no starting structure was made to localise a single one.", "Only the neutral defect was calculated, though in a crystal with a gap a charged one may cost less.", "The values leave out spin–orbit coupling.", "The remaining notes are on the crystal's structure and ground state.", "The gap in r²SCAN+rVV10 is typically 20 to 30% too narrow, by our tests."], "caution": "Some of these results are doubtful; see the notes after them.", "structure": {"cell": {"a": 9.312}, "sites": [["Hg", "12b", 0.3129, 0, 0.25], ["Te", "8a", 0.2861, 0.2861, 0.2861], ["Cl", "8a", 0.0272, 0.0272, 0.0272]], "relaxed_in": "r²SCAN+rVV10", "starting_structure": "a measured one from the Crystallography Open Database"}, "values": {"formation_energy_with_its_atom_put_in_its_element_eV": 2.53, "the_same_with_no_atom_moved_eV": 2.78, "element_as": "Cl₂ molecules", "change_of_net_moment_muB": null}, "ground_state": {"method": "r²SCAN+rVV10", "program": "dft", "energy_above_hull_meV_per_atom": 0, "magnetic_order": "none"}, "notes_on_the_results": {"notes": ["Relaxing moves the nearest atoms: 6 Hg by 0.07 to 0.33 Å outwards.", "It has no moment in this cell, where both spins share an odd number of electrons equally, though a lone vacancy would have at least one unpaired. The crystal's gap in r²SCAN+rVV10 is 2.09 eV, and the vacancy leaves 1.0 electrons in the conduction band or near it. Electrons or holes crowd the band of so small a cell, and an estimate of that, 0.08 eV, has been taken off the energy. Even so, the vacancy's energy can lie 0.5 eV from a lone one's.", "A learned potential (PET-OMat) gave DFT its first guess, and found no other low minimum by pushing the atoms around this vacancy. From the undistorted crystal, DFT reached the same energy.", "The remaining notes are on the crystal's structure and ground state.", "An estimate puts this formula's other structure higher. It rests on a stored DFT result in the DFT code's r²SCAN, shifted by a fit to the scale of the DFT code's r²SCAN+rVV10. Only the shift depends on a structure that a learned potential relaxed."]}, "run_times": {"this_property": ["The learned potential PET-OMat, relaxations of a supercell with a vacancy (69 atoms, 1 defect position): 48 s on 16 vCPUs (AMD EPYC).", "r²SCAN+rVV10 relaxation in a fixed cell, 3 runs (4 k-points): from 69 s (70 atoms, 5 steps) to 91 s (69 atoms, 5 steps) on 16 vCPUs (Intel Xeon), summing to 3.9 min.", "r²SCAN+rVV10 single point, 6 runs (69 atoms): from 29 s (4 k-points) to 95 s (4 k-points, spin-polarised) on 16 vCPUs (Intel Xeon), summing to 6.5 min.", "r²SCAN+rVV10 single point, 2 runs (14 atoms): 13 s (20 k-points) and 22 s (40 k-points) on 4 vCPUs (Intel Xeon).", "Together these used 3.0 vCPU-hours.", "Its runs, timed or not, include those on the perfect crystal, but not any shared ones behind its element's energy."]}}